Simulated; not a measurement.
{"formula": "GaN", "space_group": "F-43m", "property": "point defect", "of": {"defect": "Ga on N's site"}, "method": {"name": "HSE06 supercell at one k-point, with the atoms held where r²SCAN left them after a search in PBEsol, and corrected for its size, with a higher spin's energy counted from its closed shell's by a second code", "program": "VASP 6.6.1, with our DFT code for the band gap and the permittivities, our DFT code for the energy of a higher spin against its closed shell, and pydefect 0.10.1 for the correction", "known_error": "This sort of defect wasn't checked systematically, but donors' levels deeper than 0.1 eV were 0.3 eV from measured ones on average, and anion vacancies' 0.5 eV. None of those checks against measurement had a state whose energy was counted from its closed shell's by a second code, as one is here."}, "notes": ["VASP then ran HSE06 on six of the defect's structures and on the perfect cell, with the atoms held. Those are the states that were stable in r²SCAN or might become so, and the hybrid hasn't tested any other charge. The valence-band top is the perfect cell's highest level, moved by r²SCAN's step from its k-point to the true top, and the gap of 3.0 eV is HSE06's by our DFT code.", "The remaining notes are on the crystal's structure and ground state.", "The gap in r²SCAN is typically 20 to 30% too narrow, by our tests."], "caution": "Some of these results are doubtful; see the notes after them.", "structure": {"cell": {"a": 4.498}, "sites": [["Ga", "4a", 0, 0, 0], ["N", "4c", 0.25, 0.25, 0.25]], "relaxed_in": "r²SCAN", "starting_structure": "a calculated one from the Open Quantum Materials Database"}, "values": {"host_band_gap_eV": 3.0, "stable_charges": [4, 2, 1, 0, -1], "further_charges_may_be_stable": true, "transition_levels": [{"charges": "+4/+2", "above_valence_band_eV": 1.1, "below_conduction_band_eV": 1.91}, {"charges": "+2/+1", "above_valence_band_eV": 1.47, "below_conduction_band_eV": 1.54}, {"charges": "+1/0", "above_valence_band_eV": 2.04, "below_conduction_band_eV": 0.96}, {"charges": "0/-1", "above_valence_band_eV": 2.89, "below_conduction_band_eV": 0.12}]}, "ground_state": {"method": "r²SCAN", "program": "our DFT code", "energy_above_hull_meV_per_atom": 7, "magnetic_order": "none"}, "notes_on_the_results": {"notes": ["Charges from +4 to −2 were calculated, in a supercell of 54 atoms whose images lie 9.5 Å apart. There, at one mean-value k-point, away from Γ, VASP relaxed 23 defect structures with PBEsol, and then, with r²SCAN, the best at each charge that the defect held. A relaxation stops, often at its first step in the second functional, once it is predicted to gain under 4 meV more in the first or 8 meV in the second, and that gain is counted. One that runs out of steps may have up to 50 meV left. The size correction (after Kumagai and Oba) uses a static permittivity of 9.9.", "As the Fermi level rises through the gap, the defect's charge goes from +4 to +2, then +1, then 0, then −1. (+4/+2) lies 1.10 eV above the valence-band top and 1.91 eV below the conduction-band bottom. It takes more than one electron at once, but there the charge +3 lies 0.03 eV higher, so near that a negative U isn't shown. (+2/+1) lies 1.47 eV above the valence-band top and 1.54 eV below the conduction-band bottom. (+1/0) lies 2.04 eV above the valence-band top and 0.96 eV below the conduction-band bottom. (0/−1) lies 2.89 eV above the valence-band top and 0.12 eV below the conduction-band bottom.", "At a charge of −1, with one unpaired electron and 60% of the atoms' spin on three Ga, it has 4 Ga at 2.16 to 2.20 Å, where N had 4 Ga at 1.95 Å. At a charge of 0, with two unpaired electrons, it has 4 Ga at 2.17 to 2.24 Å, where N had 4 Ga at 1.95 Å. At a charge of +1, with one unpaired electron and 32% of the atoms' spin on one Ga, it has 4 Ga at 2.20 to 2.34 Å, where N had 4 Ga at 1.95 Å. At a charge of +2, with two unpaired electrons and 31% of the atoms' spin on one Ga, it has 4 Ga at 2.28 to 2.37 Å, where N had 4 Ga at 1.95 Å. At a charge of +4, it has 3 N at 2.03 Å and 3 Ga at 2.39 to 2.43 Å, where N had 4 Ga at 1.95 Å, and lies 1.6 Å off the site.", "Where a closed shell's last filled and first empty orbitals lay close in energy and were at least partly localised, our DFT code relaxed it in r²SCAN both without spin and as a triplet. For the charge of +2, where they lay 0.59 eV apart, the triplet was then relaxed in VASP too, and there it lies 0.08 eV lower than the closed shell, and so takes its place. So the spin at +2 is unsure in r²SCAN. For the charge of 0, where they lay 0.60 eV apart, the triplet was then relaxed in VASP too, and there it lies 0.14 eV lower than the closed shell, and so takes its place. So the spin at 0 is unsure in r²SCAN. Our DFT code then ran HSE06 on both spins, each held at its own structure in r²SCAN. The higher spin's energy is VASP's for the closed shell plus our DFT code's difference, and its atoms' spins are our DFT code's, by Hirshfeld's partition. In HSE06 the triplet at +2 is 0.07 eV lower than the closed shell, and takes its place. That is too near for HSE06 to settle the spin. In HSE06 the triplet at 0 is 0.09 eV lower than the closed shell, and takes its place. That is too near for HSE06 to settle the spin. No state with opposed spins and no net moment was sought.", "Where this defect's charge is +4 or +3, an atom has left its site, or a carrier lies some way off, so the defect has no clear centre. The size correction's point charge is then put at whichever of several places, among the defect's parts, makes the correction largest. One point charge describes so extended a defect only roughly, so those energies and their levels are less sure.", "No charge more positive than +4 was calculated, though it may reach one, so a level may be missing. Each charge's spin was chosen in PBEsol, unless a triplet was run as above, and at a k-point that splits degenerate levels, so a higher one may be the true one. Only the nearest neighbours are listed, so longer bonds may be left out.", "HSE06 often makes so wide a gap too narrow, by a few tenths of an eV or, in the widest, by over 2 eV, so levels may lie further from one edge or both than is given, and one just inside the true gap may be missed.", "The remaining notes are on the crystal's structure and ground state.", "The crystal lies 7 meV per atom above another structure of this formula, one from the Materials Project in space group P6_3mc."]}, "run_times": {"this_property": ["Our DFT code, r²SCAN single point (2 atoms, 7×7×7 k-mesh): 3 s on 4 vCPUs (Intel Xeon 6975P-C).", "Our DFT code, HSE06 single point (2 atoms, 7×7×7 k-mesh): 2 s on 16 vCPUs (AMD EPYC).", "Our DFT code, r²SCAN single point with band energies (2 atoms, 9×9×9 k-mesh, bands at 4 k-points): 5 s on 4 vCPUs (AMD EPYC).", "Our DFT code, r²SCAN DFPT Γ-point phonons, permittivity and Born charges with their ground state (2 atoms, 9×9×9 k-mesh, 9×9×9 k-mesh for the density and further k-points of its own for the field's response): 14 s on 4 vCPUs (Intel Xeon Platinum 8124M).", "pydefect, finite-size charge corrections, 33 runs: 1 to 4 s each on 4 vCPUs, summing to 74 s.", "Our DFT code, r²SCAN relaxation of a supercell's atoms, to compare its spins, 4 runs (54 atoms, 1 k-point): from 16 s (1 step) to 2.0 min (spin-polarised, 4 steps) on 4 vCPUs (Intel Xeon), summing to 5.0 min.", "Our DFT code, HSE06 single point of a supercell, to compare its spins, 4 runs (54 atoms, 1 k-point): from 88 s to 5.7 min (spin-polarised) on 4 vCPUs (Intel Xeon), summing to 14 min.", "Its runs, timed or not, include those on the perfect crystal, and the semilocal search for the defect's structures."]}}